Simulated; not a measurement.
{"formula": "CaCr4O8", "space_group": "R-3m", "property": "electric field gradients and quadrupole couplings", "method": {"name": "r²SCAN+U (U = 1 eV on Cr)", "program": "dft", "known_error": "In our tests on 74 crystals, none a known magnet or with a U, 83 quadrupole couplings lay typically 10% from the measured ones, but small ones can be far off, and in four salts with nearly degenerate d orbitals Fe's Mössbauer splittings were mostly 1.6 to 3 times too large."}, "notes": ["The gradients are for atoms at rest. Vzz is the tensor's principal value of largest size. A coupling is the size of eQVzz/h, for the isotope's tabulated quadrupole moment Q (Stone, IAEA, INDC(NDS)-0833, 2021). A site's number counts its element's sites in the structure's order.", "The gradients are those of the magnetic state, whose order, uneven filling of the orbitals or slight distortion can give a site a gradient or an asymmetry that the structure's symmetry forbids. Where it makes a site's atoms differ, the largest is given. An NQR line leaves out the hyperfine field of that order, which would split it.", "The remaining notes are on the crystal's structure and ground state.", "r²SCAN+U can choose the wrong magnetic order, or give one to a crystal that really has none."], "caution": "Some of these results are doubtful; see the notes after them.", "structure": {"cell": {"a": 5.809, "c": 16.529}, "sites": [["Ca", "3a", 0, 0, 0], ["Cr", "3b", 0, 0, 0.5], ["Cr", "9d", 0.5, 0, 0.5], ["O", "6c", 0, 0, 0.2229], ["O", "18h", 0.1645, 0.8355, 0.1052]], "relaxed_in": "r²SCAN+U (U = 1 eV on Cr)", "starting_structure": "a calculated one from the Alexandria database"}, "values": {"sites": {"Ca": {"Vzz_1e21_V_per_m2": -3.46, "asymmetry": 0.0, "isotope": "43Ca", "quadrupole_coupling_size_MHz": 3.41, "highest_NQR_line_MHz": 0.731}, "Cr1": {"Vzz_1e21_V_per_m2": 3.41, "asymmetry": 0.0, "isotope": "53Cr", "quadrupole_coupling_size_MHz": 12.4, "highest_NQR_line_MHz": 6.18}, "Cr2": {"Vzz_1e21_V_per_m2": 4.91, "asymmetry": 0.92, "isotope": "53Cr", "quadrupole_coupling_size_MHz": 17.8, "highest_NQR_line_MHz": 10.1}, "O1": {"Vzz_1e21_V_per_m2": 1.31, "asymmetry": 0.0, "Vzz_axis": "along c", "isotope": "17O", "quadrupole_coupling_size_MHz": 0.814, "highest_NQR_line_MHz": 0.244}, "O2": {"Vzz_1e21_V_per_m2": -1.02, "asymmetry": 0.57, "Vzz_axis": "along c", "isotope": "17O", "quadrupole_coupling_size_MHz": 0.63, "highest_NQR_line_MHz": 0.179}}}, "ground_state": {"method": "r²SCAN+U", "program": "dft", "energy_above_hull_meV_per_atom": 108, "magnetic_order": "ferromagnetic", "kind_of_order_is_decided_in_this_method": false}, "notes_on_the_results": {"notes": ["By Löwdin's projections, O1's p orbital along the axis of Vzz holds 1.59 electrons, and the two across it 1.65 each on average; O2's p orbital along the axis of Vzz holds 1.68 electrons, and the two across it 1.66 each on average. These counts move charge from anions to cations, so they compare only between sites with like neighbours, and to about 0.03 electron. In our tests an imbalance of under 0.2 electron followed the gradient poorly.", "At Ca, Cr1 and Cr2, a coarser mesh of k-points may change the gradient by up to a quarter, or by 0.04 × 10²¹ V/m² where it is small.", "Where the asymmetry is near 1, Vzz's sign and axis say little.", "The remaining notes are on the crystal's structure and ground state.", "The magnetic order is undecided, since the lowest states are too close to rank with confidence.", "The electrons with a U may settle in several states, and this is the lowest that a search found in this cell.", "The crystal comes out as a metal with its U, which suits insulators: a U favours moments, and an order of charges or orbitals that would open a gap can be missed."]}, "run_times": {"this_property": ["r²SCAN+U single point with electric field gradients, 2 runs (13 atoms, spin-polarised): 24 s (675 k-points) and 46 s (11×11×11 k-mesh) on 16 vCPUs.", "r²SCAN+U single point (13 atoms, 784 k-points, spin-polarised): 21 s on 16 vCPUs (AMD EPYC).", "Together these used 24 vCPU-minutes."]}}